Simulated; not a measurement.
{"formula": "TlBiVCl6", "space_group": "P-31c", "property": "Bader charges", "method": {"name": "r²SCAN+U+rVV10 (U = 1 eV on V), with Bader's analysis of the density", "program": "our DFT code", "known_error": "In our tests on over 100 crystals, our DFT code's and VASP's mean charges of an element differed by 0.01 e in the median, and by about 0.3 e at most, in perchlorates, where our DFT code's match a calculation with all the electrons."}, "notes": ["A Bader charge is not an oxidation state: in a salt it's usually smaller, and in an alloy it also counts how the atoms share the space.", "Our own script averages the atoms' charges, and gives any maximum of the density on a bond between two like atoms of a non-metal or metalloid to those atoms.", "The values leave out spin–orbit coupling.", "The remaining notes are on the crystal's structure and ground state.", "In our tests on five chlorides and bromides, the gap in r²SCAN with a U was up to 1.5 eV too narrow.", "With spin–orbit coupling a gap in r²SCAN+U+rVV10 is usually too narrow, so it needn't be nearer the real one than the gap without.", "r²SCAN+U+rVV10 can choose the wrong magnetic order, or give one to a crystal that really has none."], "caution": "The crystal's structure or ground state is in some doubt; see the notes after the results.", "values": {"mean_charges_e": {"Tl": 0.79, "Bi": 1.76, "V": 1.45, "Cl": -0.67}, "mean_basin_volumes_Å3": {"Tl": 32.7, "Bi": 20.5, "V": 11.5, "Cl": 32.7}}, "structure": {"cell": {"a": 6.795, "c": 13.451}, "sites": [["Tl", "2b", 0, 0, 0], ["Bi", "2c", "1/3", "2/3", 0.25], ["V", "2d", "2/3", "1/3", 0.25], ["Cl", "12i", 0.0241, 0.3826, 0.6398]], "relaxed_in": "r²SCAN+U+rVV10 (U = 1 eV on V)", "starting_structure": "a calculated one from the Alexandria database"}, "ground_state": {"method": "r²SCAN+U+rVV10", "program": "our DFT code", "energy_above_hull_meV_per_atom": 40, "magnetic_order": "antiferromagnetic", "kind_of_order_is_decided_in_this_method": false}, "notes_on_the_results": {"notes": ["The basins leave out 3% of the cell, where the density is under 0.001 electrons per bohr³.", "The remaining notes are on the crystal's structure and ground state.", "The magnetic order is undecided, since the lowest states are too close to rank with confidence.", "The gap depends on the order: in r²SCAN+U+rVV10 and on the same k-points, another state, with a net moment of 3.0 μB per formula unit, has a gap that is 0.06 eV narrower.", "The ground state's band edges weren't searched for again with spin–orbit coupling, so its gap with that may be too wide."]}, "run_times": {"this_property": ["Our DFT code, r²SCAN+U+rVV10 single point with Bader charges (36 atoms, 54 k-points, spin-polarised): 1.8 min on 16 vCPUs (Intel Xeon)."]}}